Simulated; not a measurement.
{"pair": "Cl–Bi", "atomic_numbers": [17, 83], "series": ["Short-range repulsion between Cl and another atom", "Short-range repulsion between Bi and another atom"], "about": "The energy of two neutral atoms as they're pushed together, over that of the separate atoms in the same method. It sets how an ion scatters and slows in plasma etching, sputtering and implantation. Each value is that of the lowest electronic state found with the nuclei at rest. A real collision can be too fast to stay in that state, and can eject electrons, and in a solid the neighbours change the last few eV.", "method": "All-electron calculations in PySCF, spin-unrestricted, with scalar relativity (spin-free X2C), Gaussian nuclei, density fitting and no spin–orbit coupling. The basis is Dyall's uncontracted all-electron triple-zeta one, to which we added even-tempered diffuse functions, and d and f functions in its gaps. It has no counterpoise correction. Of the functionals, r²SCAN is the main one, and only ωB97M-V has a term for dispersion.", "search": "At each distance r²SCAN searched the spins and the numbers of filled σ, π, δ and φ orbitals, in the like double-zeta basis, with real orbitals and the symmetry C2v. It moved one electron at a time, tried the neighbouring distances' configurations and orbitals, and tried opposite spins on the two atoms. The other methods ranked up to twelve of its configurations within 2 eV of its lowest, in that basis. Its own lowest few and each of theirs were then run in the triple-zeta basis, where each method gives its lowest. They all start from r²SCAN's orbitals, so they can miss a state that it puts higher or lacks, as where Hartree–Fock would part the two spins further, or slide into another of the same symmetry. No solution's stability was tested, so one may be a saddle point, and too high. For each free atom, up to eight within 2 eV were run in every method. A d-block atom was also run from every high-spin filling of its s and d orbitals, and of their hybrids. Under about 100 eV, Hartree–Fock then made a like search of its own for the pair, and gives the lower of its two results. MP2 and CCSD(T) weren't run on that search's states.", "correlated_methods": "CCSD(T) is unrestricted MP2 in the triple-zeta basis, plus the difference between CCSD(T) and MP2 in the double-zeta one, without its highest empty orbitals. For the pair it's the lowest over the configurations that are lowest in r²SCAN, ωB97M-V or MP2. A run with an amplitude over 0.6 has broken down, and isn't counted, for the pair or for an atom. CCSD(T) also needs the same Hartree–Fock determinant in both bases. So under 100 eV it isn't given where a jump in the difference between their MP2 correlation energies suggests otherwise, as at about 0.2% of points. MP2 and CCSD(T) correlate the outer 28 of the 100 electrons, and are given only at distances where a gap still lies between those and the rest. In MP2 tests of four heavy pairs that freeze shallow shells, that raised the repulsion by up to 4% at 20 to 110 eV, and by up to 16% at a few eV.", "formulas": "ZBL, Kr–C and Molière aren't calculations of this pair. They're the general screened Coulomb formulas that simulators of sputtering and implantation use, with the last two on Firsov's screening length, as in SDTrimSP's manual (Mutzke et al., report IPP 2019-02).", "numerical_checks": "A sample of 89 pairs was searched again, about twice as widely. Atoms with open d shells are the hardest to search, and there is one such atom in 39 of those pairs, and two in 14. Of the sample's 1845 distances, the second search was over 0.05 eV lower at 5 (at worst by 0.08 eV, for Mg–La at 2.2 Å, or 4% of its energy of 2.11 eV), and the first at 4 (at worst by 0.12 eV, for Br–Zr at 2 Å, or 7.1% of its energy of -1.67 eV). At 24 test geometries of 12 pairs, a much finer grid, exact integrals on the same density, and dropping fewer nearly dependent functions each moved r²SCAN's repulsion by at most 0.004 eV, and at most 0.7%.", "lab_check": "This sort of pair hasn't been checked against measurements, which we have only for pairs of noble gases. Pairs of noble gases missed our check against 26 curves of 14 pairs, which were fitted to the scattering of fast beams between 1954 and 1974, and mostly come from one review (Leonas, Sov. Phys. Usp. 15, 266 (1973)). At the middles of those curves, from 0.4 to 78 eV, r²SCAN's closest approach is off by a mean 5.4% (the mark was 5%, the signed mean is +3.7% and the worst 13%), CCSD(T)'s by 5.4% and the ZBL formula's by 9.7%. In its changes between pairs, of a mean 0.61 Å, r²SCAN is off by 21% (the mark was a third), with the right sign in 219 of the 222 over 0.1 Å.", "doubts": ["All the methods lack spin–orbit coupling, which is strong in Bi. In rough tests of six pairs with W, Pt, Pb or Bi (smeared r²SCAN without spin, in the double-zeta basis), it raised the repulsion by 8 to 48% at 2 to 5 eV, and moved it by up to 5% near 35 eV, and by at most 0.6% over 200 eV. So the last few eV are probably too low, and the free atom's spin needn't be the real one's."], "free_atoms_in_r²SCAN": {"Cl": {"spin": 1, "highest_filled_level_eV": -8.44}, "Bi": {"spin": 3, "highest_filled_level_eV": -5.56}}, "energies_eV": [{"distance_Å": 0.3, "r²SCAN": 8232.2, "LDA": 8212.0, "PBE0": 8227.9, "ωB97M-V": 8231.9, "Hartree–Fock": 8245.1, "ZBL": 8762.9, "Kr–C": 8078.2, "Molière": 8598.0}, {"distance_Å": 0.35, "r²SCAN": 5567.3, "LDA": 5549.0, "PBE0": 5563.7, "ωB97M-V": 5567.4, "Hartree–Fock": 5580.8, "ZBL": 5879.2, "Kr–C": 5395.5, "Molière": 6010.3}, {"distance_Å": 0.4, "r²SCAN": 3876.4, "LDA": 3860.5, "PBE0": 3873.5, "ωB97M-V": 3876.6, "Hartree–Fock": 3888.9, "MP2": 3880.1, "CCSD(T)": 3881.0, "ZBL": 4082.1, "Kr–C": 3721.5, "Molière": 4332.2}, {"distance_Å": 0.45, "r²SCAN": 2765.6, "LDA": 2752.0, "PBE0": 2763.5, "ωB97M-V": 2766.1, "Hartree–Fock": 2777.1, "MP2": 2767.7, "CCSD(T)": 2769.3, "ZBL": 2913.2, "Kr–C": 2634.4, "Molière": 3191.3}, {"distance_Å": 0.5, "r²SCAN": 2024.9, "LDA": 2013.8, "PBE0": 2023.2, "ωB97M-V": 2025.7, "Hartree–Fock": 2033.7, "MP2": 2026.9, "CCSD(T)": 2028.1, "ZBL": 2126.0, "Kr–C": 1905.4, "Molière": 2388.8}, {"distance_Å": 0.6, "r²SCAN": 1163.2, "LDA": 1154.0, "PBE0": 1161.8, "ωB97M-V": 1163.5, "Hartree–Fock": 1170.9, "MP2": 1165.1, "CCSD(T)": 1166.0, "ZBL": 1193.0, "Kr–C": 1049.7, "Molière": 1384.7}, {"distance_Å": 0.7, "r²SCAN": 695.3, "LDA": 687.7, "PBE0": 694.0, "ωB97M-V": 695.4, "Hartree–Fock": 701.3, "MP2": 696.4, "CCSD(T)": 697.2, "ZBL": 705.5, "Kr–C": 609.7, "Molière": 828.1}, {"distance_Å": 0.8, "r²SCAN": 425.6, "LDA": 419.7, "PBE0": 424.6, "ωB97M-V": 425.6, "Hartree–Fock": 430.4, "MP2": 426.1, "CCSD(T)": 426.8, "ZBL": 433.8, "Kr–C": 368.1, "Molière": 506.1}, {"distance_Å": 0.9, "r²SCAN": 270.1, "LDA": 265.4, "PBE0": 269.4, "ωB97M-V": 270.2, "Hartree–Fock": 274.3, "MP2": 270.3, "CCSD(T)": 270.9, "ZBL": 275.0, "Kr–C": 228.7, "Molière": 314.4}, {"distance_Å": 1.0, "r²SCAN": 177.3, "LDA": 173.4, "PBE0": 176.7, "ωB97M-V": 177.4, "Hartree–Fock": 181.2, "MP2": 177.3, "CCSD(T)": 178.0, "ZBL": 178.8, "Kr–C": 145.1, "Molière": 197.7}, {"distance_Å": 1.1, "r²SCAN": 118.8, "LDA": 115.5, "PBE0": 118.4, "ωB97M-V": 119.0, "Hartree–Fock": 122.6, "MP2": 118.9, "CCSD(T)": 119.5, "ZBL": 118.8, "Kr–C": 93.56, "Molière": 125.6}, {"distance_Å": 1.2, "r²SCAN": 80.22, "LDA": 77.36, "PBE0": 79.91, "ωB97M-V": 80.39, "Hartree–Fock": 83.75, "MP2": 80.25, "CCSD(T)": 80.85, "ZBL": 80.45, "Kr–C": 61.07, "Molière": 80.48}, {"distance_Å": 1.3, "r²SCAN": 53.82, "LDA": 51.35, "PBE0": 53.57, "ωB97M-V": 53.97, "Hartree–Fock": 57.05, "MP2": 53.85, "CCSD(T)": 54.39, "ZBL": 55.47, "Kr–C": 40.25, "Molière": 51.92}, {"distance_Å": 1.4, "r²SCAN": 35.49, "LDA": 33.36, "PBE0": 35.29, "ωB97M-V": 35.61, "Hartree–Fock": 38.38, "MP2": 35.51, "CCSD(T)": 35.99, "ZBL": 38.86, "Kr–C": 26.73, "Molière": 33.7}, {"distance_Å": 1.5, "r²SCAN": 22.73, "LDA": 20.89, "PBE0": 22.57, "ωB97M-V": 22.82, "Hartree–Fock": 25.29, "MP2": 22.76, "CCSD(T)": 23.16, "ZBL": 27.63, "Kr–C": 17.86, "Molière": 21.98}, {"distance_Å": 1.6, "r²SCAN": 13.9, "LDA": 12.3, "PBE0": 13.78, "ωB97M-V": 13.96, "Hartree–Fock": 16.18, "MP2": 13.94, "CCSD(T)": 14.27, "ZBL": 19.91, "Kr–C": 12.0, "Molière": 14.4}, {"distance_Å": 1.8, "r²SCAN": 3.726, "LDA": 2.472, "PBE0": 3.663, "ωB97M-V": 3.746, "Hartree–Fock": 5.63, "MP2": 3.81, "CCSD(T)": 4.047, "ZBL": 10.71, "Kr–C": 5.482, "Molière": 6.253}, {"distance_Å": 2.0, "r²SCAN": -0.816, "LDA": -1.854, "PBE0": -0.836, "ωB97M-V": -0.81, "Hartree–Fock": 0.885, "MP2": -0.682, "CCSD(T)": -0.513, "ZBL": 5.995, "Kr–C": 2.538, "Molière": 2.749}, {"distance_Å": 2.2, "r²SCAN": -2.623, "LDA": -3.522, "PBE0": -2.609, "ωB97M-V": -2.611, "Hartree–Fock": -1.028, "MP2": -2.445, "CCSD(T)": -2.324, "ZBL": 3.46, "Kr–C": 1.188, "Molière": 1.221}], "closest_approach": {"about": "The turning point of a head-on collision with that energy in the centre-of-mass frame, by interpolating each method's energies.", "values": [{"energy_eV": 1, "distance_Å": {"r²SCAN": 1.898, "LDA": 1.851, "PBE0": 1.896, "ωB97M-V": 1.898, "Hartree–Fock": 1.992, "MP2": 1.903, "CCSD(T)": 1.912, "ZBL": 2.684, "Kr–C": 2.246, "Molière": 2.249}, "formulas'_errors_in_%_of_r²SCAN's_distance": {"ZBL": 41.4, "Kr–C": 18.3, "Molière": 18.5}, "of_the_methods_but_Hartree–Fock": {"spread_in_%_of_r²SCAN's_distance": 3.2, "against_ZBL": "all stop the atoms closer together"}}, {"energy_eV": 3, "distance_Å": {"r²SCAN": 1.823, "LDA": 1.784, "PBE0": 1.821, "ωB97M-V": 1.823, "Hartree–Fock": 1.89, "MP2": 1.826, "CCSD(T)": 1.833, "ZBL": 2.253, "Kr–C": 1.956, "Molière": 1.979}, "formulas'_errors_in_%_of_r²SCAN's_distance": {"ZBL": 23.6, "Kr–C": 7.3, "Molière": 8.5}, "of_the_methods_but_Hartree–Fock": {"spread_in_%_of_r²SCAN's_distance": 2.7, "against_ZBL": "all stop the atoms closer together"}}, {"energy_eV": 10, "distance_Å": {"r²SCAN": 1.659, "LDA": 1.635, "PBE0": 1.658, "ωB97M-V": 1.66, "Hartree–Fock": 1.698, "MP2": 1.66, "CCSD(T)": 1.665, "ZBL": 1.823, "Kr–C": 1.646, "Molière": 1.687}, "formulas'_errors_in_%_of_r²SCAN's_distance": {"ZBL": 9.9, "Kr–C": -0.8, "Molière": 1.7}, "of_the_methods_but_Hartree–Fock": {"spread_in_%_of_r²SCAN's_distance": 1.9, "against_ZBL": "all stop the atoms closer together"}}, {"energy_eV": 30, "distance_Å": {"r²SCAN": 1.439, "LDA": 1.424, "PBE0": 1.437, "ωB97M-V": 1.439, "Hartree–Fock": 1.46, "MP2": 1.439, "CCSD(T)": 1.442, "ZBL": 1.476, "Kr–C": 1.372, "Molière": 1.427}, "formulas'_errors_in_%_of_r²SCAN's_distance": {"ZBL": 2.6, "Kr–C": -4.7, "Molière": -0.8}, "of_the_methods_but_Hartree–Fock": {"spread_in_%_of_r²SCAN's_distance": 1.3, "against_ZBL": "all stop the atoms closer together"}}, {"energy_eV": 100, "distance_Å": {"r²SCAN": 1.144, "LDA": 1.136, "PBE0": 1.143, "ωB97M-V": 1.144, "Hartree–Fock": 1.153, "MP2": 1.144, "CCSD(T)": 1.146, "ZBL": 1.144, "Kr–C": 1.085, "Molière": 1.151}, "formulas'_errors_in_%_of_r²SCAN's_distance": {"ZBL": 0.0, "Kr–C": -5.2, "Molière": 0.6}, "of_the_methods_but_Hartree–Fock": {"spread_in_%_of_r²SCAN's_distance": 0.8, "against_ZBL": "they disagree on the sign"}}, {"energy_eV": 300, "distance_Å": {"r²SCAN": 0.876, "LDA": 0.872, "PBE0": 0.876, "ωB97M-V": 0.876, "Hartree–Fock": 0.879, "MP2": 0.876, "CCSD(T)": 0.877, "ZBL": 0.88, "Kr–C": 0.842, "Molière": 0.91}, "formulas'_errors_in_%_of_r²SCAN's_distance": {"ZBL": 0.5, "Kr–C": -3.9, "Molière": 3.9}, "of_the_methods_but_Hartree–Fock": {"spread_in_%_of_r²SCAN's_distance": 0.5, "against_ZBL": "all stop the atoms closer together"}}, {"energy_eV": 1000, "distance_Å": {"r²SCAN": 0.629, "LDA": 0.627, "PBE0": 0.628, "ωB97M-V": 0.629, "Hartree–Fock": 0.63, "MP2": 0.629, "CCSD(T)": 0.629, "ZBL": 0.633, "Kr–C": 0.609, "Molière": 0.663}, "formulas'_errors_in_%_of_r²SCAN's_distance": {"ZBL": 0.6, "Kr–C": -3.2, "Molière": 5.4}, "of_the_methods_but_Hartree–Fock": {"spread_in_%_of_r²SCAN's_distance": 0.3, "against_ZBL": "all stop the atoms closer together"}}, {"energy_eV": 3000, "distance_Å": {"r²SCAN": 0.4376, "LDA": 0.4369, "PBE0": 0.4375, "ωB97M-V": 0.4376, "Hartree–Fock": 0.4382, "MP2": 0.4377, "CCSD(T)": 0.4378, "ZBL": 0.4455, "Kr–C": 0.4308, "Molière": 0.4605}, "formulas'_errors_in_%_of_r²SCAN's_distance": {"ZBL": 1.8, "Kr–C": -1.6, "Molière": 5.2}, "of_the_methods_but_Hartree–Fock": {"spread_in_%_of_r²SCAN's_distance": 0.2, "against_ZBL": "all stop the atoms closer together"}}]}, "momentum_transfer_cross_section": {"about": "The classical scattering integral of 1 − cos θ over the impact area, at that energy in the centre-of-mass frame, by our own quadrature. A calculated curve counts only where it's positive, so the pair's attraction is left out. The nuclear stopping is the energy that the moving atom loses to one at rest, integrated over the impact area, and so is that area times half its loss in a head-on collision. It's for the elements' mean masses, and leaves out electronic stopping.", "values": [{"energy_eV": 100, "area_Å²": {"r²SCAN": 4.84, "LDA": 4.76, "PBE0": 4.83, "ωB97M-V": 4.84, "Hartree–Fock": 4.93, "MP2": 4.84, "CCSD(T)": 4.85, "ZBL": 4.79, "Kr–C": 4.27, "Molière": 4.74}, "formulas'_errors_in_%_of_r²SCAN's_area": {"ZBL": -1.0, "Kr–C": -11.7, "Molière": -1.9}, "nuclear_stopping": {"Cl on Bi": {"energy_in_the_laboratory_eV": 117, "eV_Å²": {"r²SCAN": 140.0, "ZBL": 139.0}}, "Bi on Cl": {"energy_in_the_laboratory_eV": 690, "eV_Å²": {"r²SCAN": 827.0, "ZBL": 819.0}}}}, {"energy_eV": 300, "area_Å²": {"r²SCAN": 2.93, "LDA": 2.9, "PBE0": 2.93, "ωB97M-V": 2.93, "Hartree–Fock": 2.96, "MP2": 2.93, "CCSD(T)": 2.93, "ZBL": 2.91, "Kr–C": 2.66, "Molière": 3.06}, "formulas'_errors_in_%_of_r²SCAN's_area": {"ZBL": -0.7, "Kr–C": -9.4, "Molière": 4.4}, "nuclear_stopping": {"Cl on Bi": {"energy_in_the_laboratory_eV": 351, "eV_Å²": {"r²SCAN": 255.0, "ZBL": 253.0}}, "Bi on Cl": {"energy_in_the_laboratory_eV": 2069, "eV_Å²": {"r²SCAN": 1500.0, "ZBL": 1490.0}}}}, {"energy_eV": 1000, "area_Å²": {"r²SCAN": 1.55, "LDA": 1.54, "PBE0": 1.55, "ωB97M-V": 1.55, "Hartree–Fock": 1.56, "MP2": 1.55, "CCSD(T)": 1.55, "ZBL": 1.56, "Kr–C": 1.44, "Molière": 1.71}, "formulas'_errors_in_%_of_r²SCAN's_area": {"ZBL": 0.6, "Kr–C": -7.2, "Molière": 10.0}, "nuclear_stopping": {"Cl on Bi": {"energy_in_the_laboratory_eV": 1170, "eV_Å²": {"r²SCAN": 450.0, "ZBL": 452.0}}, "Bi on Cl": {"energy_in_the_laboratory_eV": 6895, "eV_Å²": {"r²SCAN": 2650.0, "ZBL": 2670.0}}}}, {"energy_eV": 3000, "area_Å²": {"r²SCAN": 0.787, "LDA": 0.784, "PBE0": 0.787, "ωB97M-V": 0.787, "Hartree–Fock": 0.789, "MP2": 0.788, "CCSD(T)": 0.788, "ZBL": 0.807, "Kr–C": 0.752, "Molière": 0.881}, "formulas'_errors_in_%_of_r²SCAN's_area": {"ZBL": 2.6, "Kr–C": -4.4, "Molière": 11.9}, "nuclear_stopping": {"Cl on Bi": {"energy_in_the_laboratory_eV": 3509, "eV_Å²": {"r²SCAN": 685.0, "ZBL": 703.0}}, "Bi on Cl": {"energy_in_the_laboratory_eV": 20685, "eV_Å²": {"r²SCAN": 4040.0, "ZBL": 4140.0}}}}]}, "electronic_states": {"about": "In r²SCAN. The screening is the energy as a share of the bare nuclei's repulsion. The spin is the excess of electrons with one spin over those with the other, or 2S. Where S² is well over S(S + 1), the determinant mixes several spin states, and its spin needn't be the true ground state's. Other methods' spins are given where their lowest configuration's differs. A dipole is positive if the second atom's end is. The next configuration's energy is over the lowest's, and is given only where one that was run lies within 1 eV. It has to differ in its numbers of σ, π, δ or φ electrons, or of doubly filled orbitals.", "values": [{"distance_Å": 0.3, "screening": 0.122, "electrons": "36 σ, 40 π, 20 δ, 4 φ", "spin": 0, "S²": 0.0, "highest_filled_level_eV": -4.08, "dipole_D": 3.83, "starts_tried": 7}, {"distance_Å": 0.35, "screening": 0.0959, "electrons": "36 σ, 40 π, 20 δ, 4 φ", "spin": 0, "S²": 0.0, "highest_filled_level_eV": -3.59, "dipole_D": 4.43, "starts_tried": 10}, {"distance_Å": 0.4, "screening": 0.0763, "electrons": "36 σ, 40 π, 20 δ, 4 φ", "spin": 0, "S²": 0.0, "highest_filled_level_eV": -3.33, "dipole_D": 4.31, "next_configuration_eV": 0.73, "starts_tried": 17}, {"distance_Å": 0.45, "screening": 0.0613, "electrons": "36 σ, 40 π, 20 δ, 4 φ", "spin": 0, "S²": 0.0, "highest_filled_level_eV": -2.08, "dipole_D": 2.17, "spin_in_other_methods": {"Hartree–Fock": 2}, "next_configuration_eV": 0.6, "starts_tried": 20}, {"distance_Å": 0.5, "screening": 0.0498, "electrons": "36 σ, 42 π, 18 δ, 4 φ", "spin": 4, "S²": 6.01, "highest_filled_level_eV": -2.94, "dipole_D": -1.69, "spin_in_other_methods": {"LDA": 2}, "next_configuration_eV": 0.3, "starts_tried": 21}, {"distance_Å": 0.6, "screening": 0.0343, "electrons": "38 σ, 41 π, 17 δ, 4 φ", "spin": 2, "S²": 2.42, "highest_filled_level_eV": -3.12, "dipole_D": -3.08, "spin_in_other_methods": {"Hartree–Fock": 4}, "next_configuration_eV": 0.01, "starts_tried": 27}, {"distance_Å": 0.7, "screening": 0.024, "electrons": "38 σ, 42 π, 16 δ, 4 φ", "spin": 2, "S²": 2.01, "highest_filled_level_eV": -3.53, "dipole_D": -1.23, "next_configuration_eV": 0.66, "starts_tried": 16}, {"distance_Å": 0.8, "screening": 0.0168, "electrons": "38 σ, 42 π, 16 δ, 4 φ", "spin": 2, "S²": 2.01, "highest_filled_level_eV": -3.47, "dipole_D": -0.23, "starts_tried": 14}, {"distance_Å": 0.9, "screening": 0.012, "electrons": "38 σ, 42 π, 16 δ, 4 φ", "spin": 2, "S²": 2.01, "highest_filled_level_eV": -3.51, "dipole_D": -0.14, "starts_tried": 16}, {"distance_Å": 1.0, "screening": 0.00872, "electrons": "38 σ, 42 π, 16 δ, 4 φ", "spin": 2, "S²": 2.01, "highest_filled_level_eV": -3.61, "dipole_D": -0.59, "starts_tried": 16}, {"distance_Å": 1.1, "screening": 0.00643, "electrons": "38 σ, 42 π, 16 δ, 4 φ", "spin": 2, "S²": 2.01, "highest_filled_level_eV": -3.73, "dipole_D": -1.22, "starts_tried": 14}, {"distance_Å": 1.2, "screening": 0.00474, "electrons": "38 σ, 42 π, 16 δ, 4 φ", "spin": 2, "S²": 2.01, "highest_filled_level_eV": -3.83, "dipole_D": -1.79, "starts_tried": 10}, {"distance_Å": 1.3, "screening": 0.00344, "electrons": "38 σ, 42 π, 16 δ, 4 φ", "spin": 2, "S²": 2.01, "highest_filled_level_eV": -3.9, "dipole_D": -2.15, "starts_tried": 10}, {"distance_Å": 1.4, "screening": 0.00245, "electrons": "38 σ, 42 π, 16 δ, 4 φ", "spin": 2, "S²": 2.01, "highest_filled_level_eV": -3.97, "dipole_D": -2.25, "starts_tried": 10}, {"distance_Å": 1.5, "screening": 0.00168, "electrons": "38 σ, 42 π, 16 δ, 4 φ", "spin": 2, "S²": 2.01, "highest_filled_level_eV": -4.05, "dipole_D": -2.11, "starts_tried": 10}, {"distance_Å": 1.6, "screening": 0.00109, "electrons": "38 σ, 42 π, 16 δ, 4 φ", "spin": 2, "S²": 2.01, "highest_filled_level_eV": -4.16, "dipole_D": -1.79, "starts_tried": 10}, {"distance_Å": 1.8, "screening": 0.00033, "electrons": "38 σ, 42 π, 16 δ, 4 φ", "spin": 2, "S²": 2.01, "highest_filled_level_eV": -4.44, "dipole_D": -0.84, "starts_tried": 8}, {"distance_Å": 2.0, "screening": -8.04e-05, "electrons": "38 σ, 42 π, 16 δ, 4 φ", "spin": 2, "S²": 2.01, "highest_filled_level_eV": -4.78, "dipole_D": 0.3, "starts_tried": 8}, {"distance_Å": 2.2, "screening": -0.000284, "electrons": "38 σ, 42 π, 16 δ, 4 φ", "spin": 2, "S²": 2.01, "highest_filled_level_eV": -5.13, "dipole_D": 1.48, "starts_tried": 10}]}, "convergence_with_the_basis": [{"distance_Å": 0.45, "r²SCAN_eV": {"double_zeta": 2795.8, "triple_zeta": 2765.6, "quadruple_zeta": 2762.0}, "triple_over_quadruple_in_%": 0.1}, {"distance_Å": 0.9, "r²SCAN_eV": {"double_zeta": 274.9, "triple_zeta": 270.1, "quadruple_zeta": 269.4}, "triple_over_quadruple_in_%": 0.3}, {"distance_Å": 1.4, "r²SCAN_eV": {"double_zeta": 36.24, "triple_zeta": 35.49, "quadruple_zeta": 35.36}, "triple_over_quadruple_in_%": 0.3}, {"distance_Å": 1.8, "r²SCAN_eV": {"double_zeta": 3.88, "triple_zeta": 3.726, "quadruple_zeta": 3.673}, "triple_over_quadruple_in_%": 1.4}], "against_VASP": {"about": "How close VASP's PAW files can come. These are other runs than those above: r²SCAN without spin and with Fermi smearing of 0.3 eV, for the pair and its atoms, so that both codes treat spin and occupations alike. The values are free energies. VASP had its PBE-made files, a cubic box of 11 Å and the stated cutoff. Its error is against PySCF with all electrons, and includes those of its frozen cores, its overlapping spheres, its cutoff and its box, and that of PySCF's basis. The box's reached 3.5% in tests with Cs, at 3 eV. VASP's error is given as a percentage only where the all-electron repulsion is over 3 eV. A null is a run that didn't converge or finish, as VASP's may not where its spheres overlap far.", "values": [{"distance_Å": 1.0, "all_electrons_eV": 176.8, "VASP_eV": {"Cl and Bi at 400 eV": 163.3, "Cl and Bi_d at 400 eV": 185.9, "Cl_h and Bi_sv_GW at 900 eV": 162.9}, "error_in_%": {"Cl and Bi at 400 eV": -7.6, "Cl and Bi_d at 400 eV": 5.2, "Cl_h and Bi_sv_GW at 900 eV": -7.9}}, {"distance_Å": 1.1, "all_electrons_eV": 118.4, "VASP_eV": {"Cl and Bi at 400 eV": 123.3, "Cl and Bi_d at 400 eV": 129.6, "Cl_h and Bi_sv_GW at 900 eV": 114.6}, "error_in_%": {"Cl and Bi at 400 eV": 4.1, "Cl and Bi_d at 400 eV": 9.5, "Cl_h and Bi_sv_GW at 900 eV": -3.2}}, {"distance_Å": 1.2, "all_electrons_eV": 79.78, "VASP_eV": {"Cl and Bi at 400 eV": 90.21, "Cl and Bi_d at 400 eV": 87.6, "Cl_h and Bi_sv_GW at 900 eV": 79.32}, "error_in_%": {"Cl and Bi at 400 eV": 13.1, "Cl and Bi_d at 400 eV": 9.8, "Cl_h and Bi_sv_GW at 900 eV": -0.6}}, {"distance_Å": 1.3, "all_electrons_eV": 53.39, "VASP_eV": {"Cl and Bi at 400 eV": 62.97, "Cl and Bi_d at 400 eV": 56.82, "Cl_h and Bi_sv_GW at 900 eV": 53.6}, "error_in_%": {"Cl and Bi at 400 eV": 17.9, "Cl and Bi_d at 400 eV": 6.4, "Cl_h and Bi_sv_GW at 900 eV": 0.4}}, {"distance_Å": 1.4, "all_electrons_eV": 35.05, "VASP_eV": {"Cl and Bi at 400 eV": 41.69, "Cl and Bi_d at 400 eV": 35.74, "Cl_h and Bi_sv_GW at 900 eV": 35.19}, "error_in_%": {"Cl and Bi at 400 eV": 18.9, "Cl and Bi_d at 400 eV": 2.0, "Cl_h and Bi_sv_GW at 900 eV": 0.4}}, {"distance_Å": 1.5, "all_electrons_eV": 22.29, "VASP_eV": {"Cl and Bi at 400 eV": 26.21, "Cl and Bi_d at 400 eV": 21.96, "Cl_h and Bi_sv_GW at 900 eV": 22.31}, "error_in_%": {"Cl and Bi at 400 eV": 17.6, "Cl and Bi_d at 400 eV": -1.5, "Cl_h and Bi_sv_GW at 900 eV": 0.1}}, {"distance_Å": 1.6, "all_electrons_eV": 13.46, "VASP_eV": {"Cl and Bi at 400 eV": 15.54, "Cl and Bi_d at 400 eV": 13.0, "Cl_h and Bi_sv_GW at 900 eV": 13.43}, "error_in_%": {"Cl and Bi at 400 eV": 15.5, "Cl and Bi_d at 400 eV": -3.4, "Cl_h and Bi_sv_GW at 900 eV": -0.2}}, {"distance_Å": 1.8, "all_electrons_eV": 3.305, "VASP_eV": {"Cl and Bi at 400 eV": 3.832, "Cl and Bi_d at 400 eV": 3.125, "Cl_h and Bi_sv_GW at 900 eV": 3.268}, "error_in_%": {"Cl and Bi at 400 eV": 15.9, "Cl and Bi_d at 400 eV": -5.5, "Cl_h and Bi_sv_GW at 900 eV": -1.1}}, {"distance_Å": 2.0, "all_electrons_eV": -1.215, "VASP_eV": {"Cl and Bi at 400 eV": -1.061, "Cl and Bi_d at 400 eV": -1.268, "Cl_h and Bi_sv_GW at 900 eV": -1.244}}, {"distance_Å": 2.2, "all_electrons_eV": -2.995, "VASP_eV": {"Cl and Bi at 400 eV": -2.97, "Cl and Bi_d at 400 eV": -3.022, "Cl_h and Bi_sv_GW at 900 eV": -3.022}}]}, "run_times": ["a free atom's levels in PySCF, in r²SCAN and then Hartree–Fock, to choose its frozen core, 2 runs (1 atoms): 2 to 11 s each on 16 vCPUs (AMD EPYC, Intel Xeon).", "all-electron runs of a free atom in PySCF: a search of its configurations in r²SCAN, and then LDA, PBE0, ωB97M-V, Hartree–Fock, MP2 and CCSD(T), 2 runs (1 atoms): 6 to 87 s each on 16 vCPUs (AMD EPYC).", "all-electron runs of the pair at each distance in PySCF: a search of its configurations in r²SCAN, and then LDA, PBE0, ωB97M-V, Hartree–Fock, MP2 and CCSD(T) (2 atoms): 3,208 s on 32 vCPUs (AMD EPYC).", "a search of the pair's configurations, in all-electron Hartree–Fock in PySCF (2 atoms): 1,331 s on 16 vCPUs (AMD EPYC).", "all-electron r²SCAN single points without spin in PySCF, of the pair and its atoms (2 atoms): 117 s on 16 vCPUs (AMD EPYC)."]}